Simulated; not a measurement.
{"formula": "BaGaSnH", "space_group": "P3m1", "property": "point defect", "of": {"defect": "K on Ba's site"}, "method": {"name": "HSE06 supercell at one k-point, with the atoms held where r²SCAN left them after a search in PBEsol, and corrected for its size", "program": "VASP 6.6.1, with our DFT code for the band gap and the permittivities, and pydefect 0.10.1 for the correction"}, "notes": ["Only the nearest neighbours are listed, so longer bonds may be left out.", "A shallow level's depth isn't the hybrid's own, since the model takes its mass and permittivity from the study in r²SCAN.", "The remaining notes are on the crystal's structure and ground state.", "With spin–orbit coupling a gap in r²SCAN is usually too narrow, so it needn't be nearer the real one than the gap without."], "values": {"host_band_gap_eV": 0.82, "stable_charges": [0, -1], "transition_levels": [{"charges": "0/-1", "above_valence_band_eV": 0.0, "below_conduction_band_eV": 0.82, "kind": "shallow acceptor"}]}, "structure": {"cell": {"a": 4.561, "c": 5.387}, "sites": [["Ba", "1a", 0, 0, 0], ["Ga", "1b", "1/3", "2/3", 0.4172], ["Sn", "1c", "2/3", "1/3", 0.5419], ["H", "1b", "1/3", "2/3", 0.0985]], "relaxed_in": "r²SCAN", "starting_structure": "a calculated one from the Materials Project"}, "ground_state": {"method": "r²SCAN", "program": "our DFT code", "energy_above_hull_meV_per_atom": 0, "magnetic_order": "none"}, "notes_on_the_results": {"notes": ["Charges from +1 to −1 were calculated, in a supercell of 48 atoms whose images lie 10.6 Å apart. There, at one mean-value k-point, away from Γ, VASP relaxed ten defect structures with PBEsol, and then, with r²SCAN, the best at each charge that the defect held. A relaxation stops, often at its first step in the second functional, once it is predicted to gain under 4 meV more in the first or 8 meV in the second, and that gain is counted. One that runs out of steps may have up to 50 meV left. The size correction (after Kumagai and Oba) uses a static permittivity of 16 to 22 by axis. Across a direct gap of only 0.55 eV that permittivity may be too large, and so the correction too small.", "VASP then ran HSE06 on two of the defect's structures and on the perfect cell, with the atoms held. Those are the states that were stable in r²SCAN or might become so, and the hybrid hasn't tested any other charge. The valence-band top is the perfect cell's highest level, moved by r²SCAN's step from its k-point to the true top, and the gap of 0.8 eV is HSE06's by our DFT code. These values leave out spin–orbit coupling, which narrows the ground state's gap by 0.13 eV.", "As the Fermi level rises through the gap, the defect's charge goes from 0 to −1. (0/−1) is shallow: no deeper state of its hole was found, and a hydrogen-like model with a calculated band mass of 0.22 free-electron masses binds it by under 0.01 eV. No positive state was found to be stable in the gap.", "Counting from the valence-band top, the study from r²SCAN's energies, in the same gap, has (0/−1) shallow, under 0.01 eV from the valence-band top by a hydrogen-like model.", "At a charge of −1, it has 3 H at 2.70 Å and 3 Sn at 3.59 Å, where Ba had 3 H at 2.69 Å and 3 Sn at 3.61 Å.", "The remaining notes are on the crystal's structure and ground state.", "At its size, the gap in r²SCAN is typically 20 to 40% too narrow, by our tests, and can be under half the real one."], "on_the_method": {"known_error": "Only two deep acceptors' levels were checked, which were 0.06 and 0.13 eV deeper than measured."}}, "run_times": {"this_property": ["Our DFT code, r²SCAN single point (4 atoms, 5×5×5 k-mesh): 6 s on 4 vCPUs (Intel Xeon).", "Our DFT code, HSE06 single point (4 atoms, 144 k-points): 18 s on 16 vCPUs (Intel Xeon).", "Our DFT code, r²SCAN single point with band energies (4 atoms, 243 k-points, bands at 4 k-points): 8 s on 4 vCPUs (Intel Xeon).", "Our DFT code, r²SCAN DFPT Γ-point phonons, permittivity and Born charges with their ground state (4 atoms, 448 k-points, 1,183-point k-mesh for the density and further k-points of its own for the field's response): 34 s on 16 vCPUs (AMD EPYC).", "pydefect, finite-size charge corrections, 11 runs: 2 to 3 s each on 4 vCPUs (Intel Xeon), summing to 23 s.", "Its runs, timed or not, include those on the perfect crystal, and the semilocal search for the defect's structures."]}}